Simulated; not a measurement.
{"formula": "Ca2IrSi2", "space_group": "P4/mbm", "property": "Bader charges", "method": {"name": "r²SCAN, with Bader's analysis of the density", "program": "our DFT code", "known_error": "In our tests on over 100 crystals, our DFT code's and VASP's mean charges of an element differed by 0.01 e in the median, and by about 0.3 e at most, in perchlorates, where our DFT code's match a calculation with all the electrons."}, "notes": ["A Bader charge is not an oxidation state: in a salt it's usually smaller, and in an alloy it also counts how the atoms share the space.", "Our own script averages the atoms' charges, and gives any maximum of the density on a bond between two like atoms of a non-metal or metalloid to those atoms.", "Electrons between the atoms, as in an electride, count as an atom's unless the density has a maximum there.", "The values leave out spin–orbit coupling."], "caution": "The crystal's structure or ground state is in some doubt; see the notes after the results.", "values": {"mean_charges_e": {"Ca": 1.33, "Ir": -1.53, "Si": -0.56}, "mean_basin_volumes_Å3": {"Ca": 13.3, "Ir": 28.9, "Si": 20.7}}, "structure": {"cell": {"a": 6.473, "c": 4.623}, "sites": [["Ca", "4g", 0.179, 0.679, 0], ["Ir", "2b", 0, 0, 0.5], ["Si", "4h", 0.3665, 0.8665, 0.5]], "relaxed_in": "r²SCAN", "starting_structure": "a calculated one from the Alexandria database"}, "ground_state": {"method": "r²SCAN", "program": "our DFT code", "energy_above_hull_meV_per_atom": 102, "magnetic_order": "none"}, "notes_on_the_results": {"notes": ["The remaining notes are on the crystal's structure and ground state.", "Another structure of this formula, one from OQMD in space group C2/m, lies 76 meV per atom below the crystal."]}, "run_times": {"this_property": ["Our DFT code, r²SCAN single point with Bader charges (10 atoms, 448 k-points): 12 s on 4 vCPUs (AMD EPYC)."]}}